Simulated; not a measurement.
{"material": "amorphous Al₀.₇Nb₀.₃O₁.₈ on monolayer WS₂", "family": "amorphous insulators on monolayer channels", "design": {"channel": "WS2", "host": "Al", "guest": "Nb", "share": 0.3, "nitrogen": 0}, "what": "one cell of amorphous Al₀.₇Nb₀.₃O₁.₈", "formula": "Al28Nb12O72", "method": "Quenched from the melt with the learned potential PET-MAD, which also gave the vibrations, and relaxed with its cell in r²SCAN (our DFT code). The gap with vibrations is from one snapshot, so its difference from the gap at rest is noisy. A gap is at Γ. It passes over one filled level for every 20 anions, and up to as many empty ones that are spread over fewer than ten atoms. The number of empty levels that are passed over is 2 in r²SCAN, 2 in HSE06, and in dielectric-dependent PBE0 2 at rest and 3 in the snapshot. So those four gaps may not all end on the same level. With 2 empty levels passed over in each, and the same filled ones, the gaps would be 3.81, 4.92, 6.36 and 5.65 eV. Our DFT code is version 0.2.0, and VASP is version 6.6.1, in our patched build r10. PET-MAD gives forces in two ways, as the gradient of its energy and by a quicker direct prediction, which needn't agree with it. This cell was quenched with the gradient, and the glasses in the method's own check against measurements with the direct forces. The optical permittivity is from r²SCAN in VASP.", "check_against_measurements": {"summary": "This method failed its check, against 20 barriers for holes by photoemission on MoS₂ and WS₂ of one or more layers. A change of insulator was 1.31 eV off (root mean square), where 0.5 was allowed and predicting no change gives 1.28. The values were 1.0 eV off, and the worst, one each of TiO₂ and ZnO, 2.5 eV. Three changes of channel on silica were 0.95 eV off, against 0.57. Six conduction edges by internal photoemission were from 0.4 eV too low to 1.4 eV too high. These figures are from before hydrogen was tethered to the anions in the melt. The channel's gap, which the barrier for electrons subtracts, is unchecked, as are the density, the permittivity and the bonds.", "properties": {}}, "caveats": ["By our own rule, a cell is partly crystallised if its cations' strongest Bragg peak is over half a perfect crystal's. Glassy ones have 0.15 to 0.4 of it, and some lie between.", "The hybrid's gaps of these glasses can miss those of real films by about 2 eV either way. Silica's is 9.9 eV against a measured 8.9 (Afanas'ev and Stesmans, 2000)."], "quench_ps": 13.8, "partly_crystallised": false, "density_g_cm3": 3.402, "optical_permittivity_zz": 3.123, "gap_ev": {"r2scan": 3.811, "hse06": 4.922, "dielectric_dependent_pbe0": 6.362, "dielectric_dependent_pbe0_with_vibrations": 5.678}, "cations": {"Al": {"anions_around": 4.464, "median_bond_angstrom": 1.801}, "Nb": {"anions_around": 5.667, "median_bond_angstrom": 1.973}}, "largest_force_left_ev_angstrom": 0.034, "structure_from_learned_potential": {"lattice_angstrom": [[11.42, 0.0, 0.0], [0.0, 11.42, 0.0], [0.0, 0.0, 11.42]], "sites_fractional": [["Nb", 0.6002, 0.268, 0.4873], ["Al", 0.435, 0.8668, 0.0205], ["O", 0.3508, 0.8427, 0.1534], ["Al", 0.079, 0.4803, 0.5614], ["O", 0.2386, 0.4854, 0.0353], ["O", 0.3234, 0.9993, 0.5601], ["Nb", 0.4812, 0.5044, 0.726], ["Nb", 0.211, 0.8759, 0.214], ["Nb", 0.548, 0.074, 0.2143], ["O", 0.2624, 0.8952, 0.3804], ["Al", 0.2058, 0.8881, 0.533], ["O", 0.1457, 0.1675, 0.6973], ["O", 0.7095, 0.6473, 0.8937], ["O", 0.6756, 0.3998, 0.0486], ["O", 0.6406, 0.1893, 0.3556], ["O", 0.875, 0.0283, 0.3567], ["O", 0.5689, 0.2437, 0.1567], ["O", 0.7399, 0.6139, 0.1315], ["O", 0.5114, 0.907, 0.685], ["Nb", 0.4093, 0.4799, 0.3277], ["O", 0.5803, 0.8395, 0.9988], ["O", 0.0731, 0.9787, 0.5343], ["O", 0.0017, 0.8174, 0.7446], ["Nb", 0.2441, 0.1902, 0.2879], ["O", 0.4715, 0.4694, 0.9334], ["Al", 0.3528, 0.7185, 0.8529], ["O", 0.4404, 0.4785, 0.1606], ["O", 0.6989, 0.4342, 0.2951], ["O", 0.6257, 0.1038, 0.7498], ["O", 0.7128, 0.7595, 0.3687], ["O", 0.1284, 0.2791, 0.1749], ["Al", 0.701, 0.3256, 0.1889], ["Nb", 0.6655, 0.9701, 0.6805], ["Al", 0.9319, 0.4836, 0.3858], ["O", 0.1157, 0.876, 0.0696], ["O", 0.1839, 0.3933, 0.6175], ["Al", 0.1471, 0.8432, 0.8007], ["Al", 0.0, 0.723, 0.6175], ["O", 0.0755, 0.5939, 0.6691], ["Al", 0.5089, 0.7446, 0.6171], ["Al", 0.7365, 0.5349, 0.999], ["Nb", 0.1889, 0.334, 0.0119], ["O", 0.9256, 0.9703, 0.9235], ["O", 0.9624, 0.3158, 0.7418], ["O", 0.4651, 0.5942, 0.5923], ["O", 0.3418, 0.2777, 0.0624], ["Al", 0.1052, 0.1296, 0.5563], ["O", 0.1457, 0.1504, 0.9768], ["O", 0.1351, 0.7398, 0.2636], ["Al", 0.3985, 0.964, 0.4256], ["Al", 0.8881, 0.2875, 0.6039], ["O", 0.1508, 0.9839, 0.8524], ["O", 0.4658, 0.0196, 0.0921], ["O", 0.505, 0.7091, 0.7796], ["Al", 0.4877, 0.1941, 0.7391], ["Al", 0.8827, 0.9045, 0.7966], ["O", 0.95, 0.1576, 0.5465], ["Al", 0.835, 0.0884, 0.2192], ["Al", 0.9589, 0.3962, 0.8745], ["O", 0.8462, 0.9986, 0.679], ["Al", 0.171, 0.575, 0.7907], ["O", 0.6588, 0.7658, 0.5813], ["O", 0.5217, 0.2369, 0.8934], ["O", 0.5375, 0.6066, 0.3172], ["O", 0.1651, 0.1825, 0.4254], ["O", 0.833, 0.2427, 0.1913], ["O", 0.2976, 0.5847, 0.3765], ["O", 0.8513, 0.6437, 0.6502], ["O", 0.4572, 0.3479, 0.7025], ["O", 0.0662, 0.5523, 0.4261], ["Al", 0.7848, 0.7061, 0.5126], ["Al", 0.7719, 0.5771, 0.7664], ["O", 0.7301, 0.8604, 0.8009], ["O", 0.5371, 0.957, 0.3402], ["O", 0.7069, 0.9742, 0.5119], ["O", 0.3931, 0.6931, 0.9988], ["O", 0.949, 0.4009, 0.5193], ["Al", 0.2206, 0.1243, 0.833], ["O", 0.3659, 0.8765, 0.8731], ["Al", 0.3642, 0.9533, 0.7192], ["Al", 0.3806, 0.5505, 0.0379], ["O", 0.8425, 0.4906, 0.8824], ["Al", 0.6207, 0.7698, 0.8769], ["O", 0.512, 0.1688, 0.5768], ["Al", 0.137, 0.3198, 0.738], ["O", 0.2403, 0.2858, 0.853], ["O", 0.1274, 0.7527, 0.5148], ["O", 0.9969, 0.3392, 0.0115], ["O", 0.3158, 0.3427, 0.3069], ["Al", 0.9728, 0.3162, 0.164], ["O", 0.1852, 0.7106, 0.8641], ["O", 0.3257, 0.5716, 0.785], ["Nb", 0.694, 0.6011, 0.2871], ["O", 0.3866, 0.1076, 0.3246], ["O", 0.6461, 0.5013, 0.7261], ["O", 0.4674, 0.8247, 0.4867], ["O", 0.1906, 0.0493, 0.206], ["Nb", 0.4994, 0.326, 0.0177], ["O", 0.2496, 0.8464, 0.6837], ["O", 0.9602, 0.0684, 0.1361], ["Al", 0.6139, 0.8575, 0.4355], ["O", 0.902, 0.8151, 0.5206], ["O", 0.8187, 0.5841, 0.4171], ["Al", 0.1641, 0.6644, 0.3916], ["O", 0.1033, 0.4483, 0.8491], ["O", 0.7378, 0.2905, 0.5766], ["O", 0.6998, 0.0344, 0.1764], ["Nb", 0.0531, 0.0155, 0.0154], ["O", 0.9449, 0.4366, 0.2466], ["O", 0.5039, 0.3966, 0.4394], ["Nb", 0.8958, 0.9879, 0.5094], ["O", 0.3663, 0.0981, 0.7774]]}, "structure_after_r2scan": {"lattice_angstrom": [[11.296, -0.163, 0.129], [-0.163, 11.656, 0.105], [0.129, 0.105, 11.21]], "sites_fractional": [["Nb", 0.6002, 0.2807, 0.4881], ["Al", 0.4372, 0.8594, 0.0229], ["O", 0.3496, 0.8381, 0.1575], ["Al", 0.075, 0.4846, 0.5646], ["O", 0.2391, 0.4789, 0.0346], ["O", 0.3279, 0.999, 0.563], ["Nb", 0.4778, 0.5014, 0.7254], ["Nb", 0.2085, 0.8801, 0.213], ["Nb", 0.5429, 0.0717, 0.2047], ["O", 0.2623, 0.9007, 0.381], ["Al", 0.2059, 0.891, 0.5373], ["O", 0.1502, 0.1721, 0.6926], ["O", 0.7077, 0.6392, 0.8932], ["O", 0.6731, 0.3967, 0.0577], ["O", 0.6486, 0.2142, 0.3491], ["O", 0.8779, 0.028, 0.356], ["O", 0.5628, 0.2376, 0.1545], ["O", 0.7478, 0.6113, 0.1286], ["O", 0.5122, 0.9056, 0.6865], ["Nb", 0.4057, 0.4827, 0.3288], ["O", 0.583, 0.8294, 0.0032], ["O", 0.0749, 0.981, 0.5394], ["O", 0.001, 0.8146, 0.7504], ["Nb", 0.2488, 0.192, 0.276], ["O", 0.475, 0.4695, 0.9277], ["Al", 0.3508, 0.7154, 0.8557], ["O", 0.4436, 0.4741, 0.1581], ["O", 0.699, 0.4381, 0.3008], ["O", 0.6267, 0.1036, 0.7513], ["O", 0.7144, 0.7611, 0.3619], ["O", 0.1251, 0.2763, 0.1742], ["Al", 0.6938, 0.3165, 0.2098], ["Nb", 0.6656, 0.9716, 0.6856], ["Al", 0.9298, 0.4887, 0.3865], ["O", 0.1153, 0.8769, 0.0662], ["O", 0.1836, 0.3992, 0.6097], ["Al", 0.1474, 0.8413, 0.8097], ["Al", 0.9998, 0.7225, 0.6216], ["O", 0.071, 0.5929, 0.6756], ["Al", 0.5062, 0.742, 0.6167], ["Al", 0.737, 0.5284, 0.0004], ["Nb", 0.186, 0.3318, 0.006], ["O", 0.9243, 0.9673, 0.9264], ["O", 0.9636, 0.3104, 0.7415], ["O", 0.4586, 0.5951, 0.5922], ["O", 0.3384, 0.2738, 0.0674], ["Al", 0.1053, 0.1306, 0.5534], ["O", 0.1402, 0.1535, 0.9688], ["O", 0.1247, 0.7498, 0.2692], ["Al", 0.4017, 0.9635, 0.4262], ["Al", 0.8884, 0.2846, 0.6031], ["O", 0.1542, 0.9842, 0.849], ["O", 0.4673, 0.0116, 0.0815], ["O", 0.5044, 0.707, 0.7805], ["Al", 0.491, 0.1956, 0.739], ["Al", 0.8829, 0.9007, 0.7995], ["O", 0.9503, 0.1588, 0.5436], ["Al", 0.8346, 0.0931, 0.2208], ["Al", 0.9556, 0.391, 0.8729], ["O", 0.8497, 0.9986, 0.6831], ["Al", 0.1674, 0.5749, 0.7965], ["O", 0.6576, 0.7634, 0.5773], ["O", 0.5238, 0.2432, 0.8922], ["O", 0.5358, 0.6065, 0.3144], ["O", 0.1693, 0.1766, 0.4171], ["O", 0.8333, 0.2449, 0.1985], ["O", 0.2923, 0.5868, 0.3695], ["O", 0.8513, 0.6462, 0.647], ["O", 0.46, 0.3468, 0.6978], ["O", 0.0608, 0.5623, 0.431], ["Al", 0.7856, 0.7092, 0.508], ["Al", 0.7713, 0.574, 0.7638], ["O", 0.729, 0.8559, 0.8011], ["O", 0.542, 0.9618, 0.3418], ["O", 0.7085, 0.9722, 0.5141], ["O", 0.3923, 0.6872, 0.0026], ["O", 0.946, 0.4033, 0.5199], ["Al", 0.222, 0.1263, 0.8286], ["O", 0.3655, 0.8708, 0.8773], ["Al", 0.3649, 0.9522, 0.7241], ["Al", 0.3825, 0.5452, 0.0354], ["O", 0.8416, 0.4859, 0.8785], ["Al", 0.6218, 0.7606, 0.8795], ["O", 0.5139, 0.1728, 0.5736], ["Al", 0.1419, 0.3204, 0.7332], ["O", 0.2479, 0.2876, 0.8473], ["O", 0.1289, 0.7554, 0.5197], ["O", 0.995, 0.3382, 0.0127], ["O", 0.3164, 0.3425, 0.308], ["Al", 0.9721, 0.32, 0.169], ["O", 0.1819, 0.7073, 0.8696], ["O", 0.3224, 0.57, 0.7901], ["Nb", 0.6955, 0.6016, 0.2856], ["O", 0.3916, 0.1085, 0.3136], ["O", 0.6436, 0.5046, 0.7178], ["O", 0.4653, 0.8238, 0.4864], ["O", 0.1926, 0.05, 0.196], ["Nb", 0.4994, 0.3276, 0.0196], ["O", 0.2508, 0.8441, 0.6878], ["O", 0.9594, 0.0711, 0.1351], ["Al", 0.6157, 0.856, 0.4328], ["O", 0.9046, 0.8185, 0.5198], ["O", 0.8181, 0.5885, 0.4159], ["Al", 0.164, 0.6708, 0.393], ["O", 0.1052, 0.4411, 0.8486], ["O", 0.7362, 0.2945, 0.5817], ["O", 0.6997, 0.041, 0.1739], ["Nb", 0.0529, 0.0154, 0.0155], ["O", 0.9511, 0.4405, 0.2475], ["O", 0.4992, 0.4032, 0.4435], ["Nb", 0.8975, 0.9857, 0.5106], ["O", 0.37, 0.0959, 0.7793]]}, "run_times": ["r²SCAN and HSE06 on the channel in our DFT code, 2 runs (3 to 12 atoms): 22 to 28 s each on 16 vCPUs (AMD EPYC, Intel Xeon).", "melt and quench of the film with PET-MAD, 16 runs (135 atoms): 810 to 2,739 s each on 4 vCPUs (AMD EPYC, Intel Xeon).", "relaxation of the sheet on the film with PET-MAD and D3, 16 runs (171 atoms): 274 to 690 s each on 4 vCPUs (AMD EPYC, Intel Xeon).", "r²SCAN+rVV10 relaxation of the stack in our DFT code, 16 runs (171 atoms): 51 to 318 s each on 16 vCPUs (AMD EPYC, Intel Xeon).", "melt, quench and vibrations of the glass with PET-MAD, on its energy's gradient, 6 runs (112 atoms): 5,863 to 6,122 s each on 4 vCPUs (AMD EPYC).", "r²SCAN relaxation of the glass in our DFT code, 6 runs (112 atoms): 132 to 457 s each on 16 vCPUs (AMD EPYC).", "levels of the glass in our DFT code, once with HSE06 and twice with dielectric-dependent PBE0, 6 runs (112 atoms): 163 to 801 s each on 16 vCPUs (AMD EPYC, Intel Xeon)."]}